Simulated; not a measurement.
{"step": "AlH2(hfac)* → AlH2* + hfac*", "abbreviations": {"hfac": "hexafluoroacetylacetonate, C5HO2F6"}, "face": "Ru(0001)", "about": "Part of a network of reactions for the thermal atomic layer deposition of Ru on itself. The slab was cut from the crystal at rev-vdW-DF2's lattice (a = 2.711, c = 4.276 Å), and is 6.4 Å thick, with its lowest 50% of atoms held. In rev-vdW-DF2's tests of this slab with Cl, CO and an adatom, a finer k-mesh than the energies' moved an energy of adsorption by up to 0.01 eV (0.5%), a wider cell (where the site was the same) by 0.01 eV (0.6%), and more held layers by 0.07 eV (3.3%), where the percentages are of those energies' mean size.", "method": "Plane-wave PAW DFT in our DFT code. rev-vdW-DF2 made the structures and vibrations, from starts that learned potentials proposed, and r²SCAN+rVV10, optB88-vdW and RPBE are single points on those structures. optB88-vdW is close kin to rev-vdW-DF2, so their agreement shows little, and RPBE has no dispersion, so it binds large fragments too weakly. A star marks what is adsorbed. Each fragment is alone in its cell on a clean face, where a film that grows is crowded and rough. Energies are electronic, with no zero-point energy unless they say so. The slab is Ru100, with its lowest 50 atoms held, in a cell of 1.59 nm² by 25 Å, with a dipole correction. Its k-mesh is 2×2 shifted for structures and 3×3 shifted for energies, which are extrapolated from a Gaussian smearing of 0.2 eV. Each energy had a search for lower electronic states. rev-vdW-DF2's also tested for a magnet, and the other methods have spin only where it found one. Wavenumbers are with the slab held still, so by the reduced mass the stretch of a bond to one of its atoms is too low, by up to about half where that atom is much the lighter. Reactants and products are each at their lowest found, and apart, from runs that aren't among those timed here. Free molecules and solids were relaxed in rev-vdW-DF2 too, in cells and meshes of their own, and each method has one cutoff for them and the slab. Atoms count as bonded within 1.22 times the sum of their covalent radii plus 0.1 Å, and hollows of different stacking aren't told apart.", "search": "The learned potential PET-MAD began 32 scans, and refined the lowest, which it also tried at 24 other places. Another learned potential climbed from 32 copies of the lowest tops. DFT tried 2 of the lowest paths, and a lower one may exist. Moves between sites and conformers are taken to be faster than the step. One calculator jumped between all these structures, which is the likely cause of any warning on its trajectory's energy.", "known_errors": ["Against 15 barriers of small molecules on Ru, Rh, Ir and NiAl, derived from measurements (three are those of functionals that match molecular beams, one of them RPBE), the mean absolute error was 0.41 eV (46% of the mean size) in rev-vdW-DF2, 0.50 (55%) in r²SCAN+rVV10, 0.35 (39%) in optB88-vdW and 0.16 (18%) in RPBE. On average rev-vdW-DF2 put the 7 from the gas 0.56 eV (77%) too low, the 5 splittings on the surface 0.29 eV (31%) too low and the 3 recombinations 0.28 eV (22%) too high. In rev-vdW-DF2, 29 differences between them of over 0.2 eV (0.87 on average) were 58% off, and 86% had the right sign. So rev-vdW-DF2 missed our pass mark (0.2 eV and 25%, with differences under 50% off and 85% right in sign). RPBE met it. Trends between faces are barely tested. No measured case had a halogen, a precursor or a large ligand, or was on Mo or a silicide.", "In all 26 whole reactions that were checked against tabulated enthalpies (of metal halides, carbonyls and RuO₄), all four methods put the way from the gaseous precursor to the film too far uphill, by a mean 1.6 to 1.9 eV a molecule (47% to 57% of the mean size). Their spread doesn't show this error, and how it's shared among the steps is unknown.", "A random 162 steps were searched again on PET-MAD alone, about three times as hard and from another seed. In rev-vdW-DF2 its top was over 0.1 eV lower (about 14% of a typical barrier) in 24, and that much higher in 11. Only 10 of the lower ones were converged saddles that lead to the products, and those were at most 0.5 eV lower.", "As a test of the program alone, VASP made r²SCAN+rVV10 single points on the same structures for 1099 steps of smaller fragments without spin. Its barriers differed from our DFT code's by a mean 0.004 eV (0.6% of their mean size), and by at most 0.03."], "outcome": "The top is a saddle that was converged on DFT's forces, with a negative curvature along its mode. DFT relaxations from its two sides gave the structures before and after it. Those could stop at 0.05 eV/Å, so either may be a shelf and no true minimum.", "top_above_the_reactants_eV": {"rev-vdW-DF2": 1.15, "r²SCAN+rVV10": 1.27, "optB88-vdW": 1.22, "RPBE": 1.15, "range": "0.12 eV, 10% of their mean size (0.12 eV without RPBE)"}, "top_above_the_free_molecule_eV": {"rev-vdW-DF2": -2.64, "r²SCAN+rVV10": -3.28, "optB88-vdW": -2.48, "RPBE": -0.17, "range": "3.11 eV, 145% of their mean size (0.80 eV without RPBE)", "signs": "agree"}, "reaction_energy_eV": {"rev-vdW-DF2": 0.9, "r²SCAN+rVV10": 0.95, "optB88-vdW": 1.0, "RPBE": 0.81, "range": "0.19 eV, 21% of their mean size (0.10 eV without RPBE)", "signs": "agree"}, "rates": {"about": "By transition-state theory, at kT/h over the highest in free energy of the top and the two sides, with no tunnelling, diffusion or count of equivalent paths. Where two fragments meet, a constant is per site, and is to be multiplied by both coverages. The adsorbate's atoms vibrate harmonically on a rigid slab, with imaginary modes and those under 50 cm⁻¹ raised to that, which understates the entropy of what is loosely bound.", "°C": [200, 300, 400], "forward": {"rev-vdW-DF2_zero_point_change_to_the_top_eV": -0.03, "rev-vdW-DF2_prefactor_over_the_top_at_300_°C_per_s": "7.7e+12", "log10_rate_constant_per_s": {"rev-vdW-DF2": [1.0, 3.1, 4.6], "r²SCAN+rVV10": [-0.3, 2.0, 3.7], "optB88-vdW": [0.2, 2.4, 4.0], "RPBE": [1.0, 3.1, 4.6], "range": [1.3, 1.1, 0.9], "range_without_RPBE": [1.3, 1.1, 0.9]}}, "backward": {"rev-vdW-DF2_zero_point_change_to_the_top_eV": -0.01, "rev-vdW-DF2_prefactor_over_the_top_at_300_°C_per_s": "3.1e+12", "log10_rate_constant_per_s": {"rev-vdW-DF2": [9.9, 10.4, 10.7], "r²SCAN+rVV10": [9.1, 9.7, 10.1], "optB88-vdW": [10.1, 10.6, 10.9], "RPBE": [8.9, 9.6, 10.0], "range": [1.2, 1.0, 0.9], "range_without_RPBE": [1.0, 0.9, 0.8]}}, "from_the_gas": {"about": "Of an ideal gas that is trapped at every collision, and then either leaves or takes this step, on 15 sites a nm².", "collisions_per_site_and_s_at_10_Pa": [5300.0, 4800.0, 4400.0], "log10_chance_per_collision": {"rev-vdW-DF2": [0.0, 0.0, 0.0], "r²SCAN+rVV10": [0.0, 0.0, 0.0], "optB88-vdW": [0.0, 0.0, 0.0], "RPBE": [-4.3, -4.6, -4.8], "range": [4.3, 4.6, 4.8], "range_without_RPBE": [0.0, 0.0, 0.0]}}}, "in_rev-vdW-DF2": {"apart": {"AlH2(hfac)*": "Al to 3 Ru; H to 1 Ru; O to 1 Ru (×2); C to 1 Ru (×3)", "AlH2*": "Al to 3 Ru; H to 1 Ru", "hfac*": "O to 2 Ru (×2); C to 1 Ru (×2); C to 2 Ru"}, "along_the_path": {"before": {"eV_against_the_top_on_the_structures_mesh": -1.12, "parting_Al1–O4_Å": 1.87, "bonded": "Al to 3 Ru; H to 1 Ru; O to 1 Ru (×2); C to 1 Ru (×3)"}, "top": {"eV_against_the_top_on_the_structures_mesh": 0.0, "parting_Al1–O4_Å": 3.07, "bonded": "Al to 4 Ru; H to 1 Ru; O to 2 Ru (×2); C to 1 Ru (×2); C to 2 Ru"}, "after": {"eV_against_the_top_on_the_structures_mesh": -0.07, "parting_Al1–O4_Å": 3.79, "bonded": "Al to 3 Ru; H to 1 Ru; O to 2 Ru (×2); C to 1 Ru (×2); C to 2 Ru"}}, "at_the_top": {"bonds_to_the_slab_Å": {"Al1–Ru(s)": [2.48, 2.5, 3.05, 3.09], "H3–Ru(s)": [1.69], "O4–Ru(s)": [2.19, 2.26], "C5–Ru(s)": [2.13], "C6–Ru(s)": [2.49, 2.52], "C8–Ru(s)": [2.13], "O9–Ru(s)": [2.2, 2.25]}, "own_bonds_Å": {"Al1–H2": 1.58, "Al1–H3": 1.89, "O4–C5": 1.38, "C5–C6": 1.45, "C6–C8": 1.46, "C8–O9": 1.39, "C8–C10": 1.52, "C10–F11": 1.35, "C10–F12": 1.37, "C10–F13": 1.35, "C5–C14": 1.52, "C14–F15": 1.35, "C14–F16": 1.37, "C14–F17": 1.35}, "bader_charge_e": -0.6, "bader_charges_e": {"Al1": 1.88, "O4": -0.99, "C5": 0.45, "C6": -0.11, "C8": 0.45, "O9": -0.99, "C10": 1.73, "F11": -0.64, "F12": -0.64, "F13": -0.61, "C14": 1.73, "F15": -0.64, "F16": -0.64, "F17": -0.61}, "work_function_eV": {"clean": 5.29, "with_it": 5.41}, "d_band_centre_of_the_bonded_atoms_when_clean_eV": -1.46, "largest_move_of_a_slab_atom_Å": 0.13, "wavenumbers_cm-1": "62i 44 55 56 59 63 86 119 157 164 193 224 231 273 307 319 337 337 355 363 406 418 434 445 449 488 512 544 556 608 632 680 730 753 783 800 868 967 971 1033 1045 1084 1090 1165 1169 1214 1228 1389 1683 1897 3077", "structure_Å": "Al1 0.00 0.00 2.06; H2 -0.04 -0.06 3.65; H3 0.89 1.63 1.67; O4 -3.06 0.14 1.81; C5 -4.18 0.91 2.04; C6 -4.07 2.36 2.12; H7 -4.93 2.85 2.59; C8 -2.88 3.19 2.03; O9 -1.64 2.61 1.80; C10 -2.80 4.32 3.04; F11 -4.00 4.93 3.23; F12 -1.91 5.30 2.67; F13 -2.39 3.87 4.25; C14 -5.13 0.27 3.04; F15 -6.25 1.01 3.23; F16 -5.54 -0.98 2.65; F17 -4.53 0.12 4.24; Ru(s) -0.68 -1.18 -0.01; Ru(s) -2.02 1.19 0.10; Ru(s) 2.02 -1.14 0.02; Ru(s) 0.71 1.26 0.03; Ru(s) -3.40 -1.09 0.03; Ru(s) -4.82 1.24 0.03; Ru(s) -3.45 3.61 0.02; Ru(s) -0.75 3.56 0.03"}}, "notes": ["Whatever has over nine atoms other than H is in a wider cell than the rest. Each energy is taken against its own cell's clean slab.", "No barrier was sought between the gas and its adsorbed state."], "run_times": ["a search for a fragment's poses with the learned potential PET-MAD (117 atoms): 878 s on 16 vCPUs (Intel Xeon).", "a search for a step's saddles with the learned potential PET-MAD (117 atoms): 4,280 s on 16 vCPUs (AMD EPYC).", "rev-vdW-DF2 search for a saddle and its ends in our DFT code, with the learned potential PET-MAD choosing the steps (117 atoms): 1,508 s on 16 vCPUs (AMD EPYC).", "rev-vdW-DF2 relaxation of a slab in our DFT code (100 atoms): 82 s on 16 vCPUs (AMD EPYC).", "rev-vdW-DF2 single point on a slab in our DFT code, with a search for lower electronic states, 2 runs (100 atoms): 47 to 779 s each on 16 vCPUs (AMD EPYC).", "r²SCAN+rVV10 single point on a slab in our DFT code, with a search for lower electronic states, 2 runs (100 to 117 atoms): 266 to 475 s each on 16 vCPUs (AMD EPYC).", "optB88-vdW single point on a slab in our DFT code, with a search for lower electronic states, 2 runs (100 to 117 atoms): 78 to 138 s each on 16 vCPUs (AMD EPYC).", "RPBE single point on a slab in our DFT code, with a search for lower electronic states, 2 runs (100 to 117 atoms): 54 to 148 s each on 16 vCPUs (AMD EPYC, Intel Xeon).", "searches for saddles and their ends with a learned potential, and not DFT (117 atoms): 41 s on one shared H100.", "a run of our DFT code that needed more memory (117 atoms): 2,788 s on 16 vCPUs (Intel Xeon).", "rev-vdW-DF2 single point on a slab in our DFT code, with a search for lower electronic states (117 atoms): 852 s on 32 vCPUs (Intel Xeon).", "rev-vdW-DF2 force constants of an adsorbate by finite differences in our DFT code, 3 runs (117 atoms): 1,909 to 2,073 s each on 16 vCPUs (Intel Xeon)."]}